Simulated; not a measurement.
{"formula": "Zr3Ru2Si4", "space_group": "C2/m", "property": "Bader charges", "method": {"name": "r²SCAN, with Bader's analysis of the density", "program": "our DFT code", "known_error": "In our tests on over 100 crystals, our DFT code's and VASP's mean charges of an element differed by 0.01 e in the median, and by about 0.3 e at most, in perchlorates, where our DFT code's match a calculation with all the electrons."}, "notes": ["Sites are numbered by element in the order of the structure's list, and are given only where an element's atoms differ by 0.05 e or more.", "A Bader charge is not an oxidation state: in a salt it's usually smaller, and in an alloy it also counts how the atoms share the space.", "Our own script averages the atoms' charges, and gives any maximum of the density on a bond between two like atoms of a non-metal or metalloid to those atoms.", "Electrons between the atoms, as in an electride, count as an atom's unless the density has a maximum there."], "structure": {"cell": {"a": 10.169, "b": 4.018, "c": 7.714, "beta": 110.24}, "sites": [["Zr", "2a", 0, 0, 0], ["Zr", "4i", 0.3765, 0, 0.3033], ["Ru", "4i", 0.3155, 0, 0.6435], ["Si", "4i", 0.0862, 0, 0.4057], ["Si", "4i", 0.2814, 0, 0.9295]], "relaxed_in": "r²SCAN", "starting_structure": "a calculated one from the Alexandria database"}, "values": {"mean_charges_e": {"Zr": 1.57, "Ru": -1.33, "Si": -0.52}, "charges_of_unlike_sites_e": {"Si1": -0.21, "Si2": -0.82}, "mean_basin_volumes_Å3": {"Zr": 14.1, "Ru": 19.3, "Si": 16.7}}, "ground_state": {"method": "r²SCAN", "program": "our DFT code", "energy_above_hull_meV_per_atom": 76, "magnetic_order": "none"}, "run_times": {"this_property": ["Our DFT code, r²SCAN single point with Bader charges (9 atoms, 576 k-points): 13 s on 16 vCPUs (AMD EPYC)."]}}